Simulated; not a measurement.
{"material": "amorphous Ge₃₂Se₂₅Te₂₄S₁₉", "family": "infrared chalcogenide glasses", "design": {"base": "Ge", "second": "Te", "second_percent": 24, "third": "Se", "third_percent": 25, "fourth": "S", "fourth_percent": 19}, "nominal_atomic_percent": {"Ge": 32.0, "S": 19.0, "Se": 25.0, "Te": 24.0}, "method": "One cell of this glass, which learned potentials quenched from the melt and DFT then relaxed. One cell's values scatter about the glass's. The melts were cooled under a load, which was chosen to bring six trial glasses near their measured densities. So fast a quench leaves more disorder than a real glass has, and the composition may really crystallise or unmix. VASP then calculated the cells in r²SCAN+rVV10 at one k-point, without spin. A learned potential proposes how the ions follow a strain or a field, and directions in which it slides are pinned. That can leave one cell's modulus a fifth too high. The moduli are Voigt's averages, an upper bound. Neighbours are counted within 0.4 Å of the sum of their covalent radii but not across four-membered rings, and their means are over the atoms. The mean bond length averages each kind of bond's median. The formation energy is from the elements' crystals and molecules, with no correction. The electrons' responses are plain r²SCAN's. The spectrum is of independent electrons on a finer mesh, with the empty bands raised by HSE06's shift. Tauc's line is fitted where α is 100,000 to 400,000 per cm. The index is at 1550 nm, from that spectrum alone. The index leaves out the defects' absorption, below the Tauc gap or under 0.25 eV in r²SCAN. A nearly gapless cell's index can be a fifth from the others'.", "check_against_measurements": {"summary": "Against measurements on chalcogenide films and glasses, this method's mean error, and its root-mean-square error in a change, were: density 3% low and 4% (32 cases, and 1 with no value); Young's modulus 14% low and 20% (32 cases); index 7% high and 11% (18 cases); dielectric constant κ 4% high and 24% (8 cases, and 2 with no value); Tauc gap 22% low and 29% (27 cases). Over amorphous materials of all sorts, they were 1% high and 2% for 50 bond lengths, and 1% high and 13% for 53 coordination numbers. Between like materials the Tauc gap did no better than predicting no change. There were too few cases to judge dielectric constant κ. No formation energy or thermal conductivity was compared.", "properties": {"density": {"bar": "met", "least_change_taken_as_resolved": "10%"}, "Young's modulus": {"bar": "missed, with an error in a change of 20%, against a bar of 13% and 44% for predicting no change", "least_change_taken_as_resolved": "22%"}, "refractive index": {"bar": "missed, with an error in a change of 11%, against a bar of 3.5% and 22% for predicting no change", "least_change_taken_as_resolved": "13%"}, "mean bond length": {"bar": "missed, with an error in a change of 2.7% among films, against a bar of 2% and 22% for predicting no change", "least_change_taken_as_resolved": "4%"}, "mean coordination number": {"bar": "missed, with an error in a change of 13% (15% among films), against a bar of 10% and 69% for predicting no change", "least_change_taken_as_resolved": "17%"}}, "failed": {"Tauc gap, between like materials": "an error in a change of 29%, against a bar of 9% and 24% for predicting no change"}}, "atoms_in_the_cell": {"Ge": 32, "S": 19, "Se": 25, "Te": 24}, "density_g_per_cm3": 4.296, "youngs_modulus_gpa": 17.336, "mean_coordination": 2.64, "mean_bond_length_angstrom": 2.432, "formation_energy_ev_per_atom": -0.122, "bulk_modulus_gpa": 13.256, "shear_modulus_gpa": 6.761, "failures": [], "structure_from_the_learned_potential": {"cubic_cell_side_angstrom": 14.379, "positions_angstrom": {"Ge": [[13.387, 3.716, 11.933], [1.527, 13.986, 0.965], [14.181, 13.853, 6.981], [2.82, 9.113, 10.478], [7.945, 14.006, 4.52], [4.73, 3.758, 12.066], [0.067, 6.608, 10.014], [10.93, 0.874, 7.383], [6.439, 5.621, 0.361], [14.283, 5.221, 5.217], [6.288, 12.073, 7.108], [2.575, 2.493, 5.062], [9.147, 0.403, 10.644], [3.935, 0.229, 12.441], [8.698, 3.339, 3.853], [11.476, 10.025, 14.201], [2.607, 11.958, 7.833], [14.045, 12.326, 0.594], [11.494, 1.195, 13.71], [12.139, 6.809, 12.675], [12.645, 1.595, 2.886], [12.675, 7.215, 6.902], [6.443, 8.168, 2.889], [1.417, 0.529, 3.945], [4.158, 9.776, 5.311], [7.985, 11.205, 1.675], [5.492, 2.323, 4.499], [14.378, 5.5, 0.852], [9.643, 4.205, 1.237], [3.437, 6.866, 13.405], [5.833, 12.516, 13.454], [8.281, 11.971, 10.188]], "S": [[0.44, 3.978, 13.655], [4.313, 1.716, 6.281], [6.333, 5.929, 2.552], [7.136, 13.904, 10.106], [10.008, 5.047, 3.299], [8.154, 2.631, 1.802], [5.974, 0.371, 13.379], [12.716, 7.675, 9.074], [3.332, 5.461, 11.673], [0.559, 1.429, 2.006], [4.665, 12.411, 8.62], [1.976, 14.063, 7.376], [11.439, 4.809, 11.947], [8.02, 8.964, 1.478], [5.57, 7.461, 13.807], [7.058, 3.741, 5.278], [10.292, 12.838, 10.705], [14.249, 7.301, 12.112], [5.502, 11.577, 5.123]], "Se": [[0.144, 4.233, 9.901], [7.379, 14.169, 6.82], [12.22, 4.946, 6.384], [11.797, 3.141, 0.758], [14.174, 4.281, 3.05], [8.924, 11.946, 3.784], [2.929, 13.443, 2.838], [1.648, 4.159, 6.477], [2.555, 8.996, 12.839], [3.731, 12.248, 12.394], [3.804, 3.379, 3.23], [10.864, 8.643, 6.41], [6.209, 0.469, 3.176], [5.162, 3.61, 0.027], [6.944, 3.78, 11.194], [13.004, 1.349, 11.861], [5.739, 11.878, 1.34], [0.228, 7.542, 5.541], [9.769, 2.06, 9.071], [2.027, 10.527, 6.037], [8.719, 5.622, 13.963], [12.393, 6.813, 0.687], [2.288, 1.197, 13.772], [13.832, 13.667, 4.589], [2.104, 7.345, 9.047]], "Te": [[6.772, 7.198, 10.659], [10.479, 8.66, 12.091], [9.051, 1.533, 12.969], [13.248, 11.465, 12.703], [7.395, 10.614, 12.326], [13.31, 1.832, 7.501], [7.501, 8.139, 5.259], [1.328, 11.264, 9.984], [3.677, 1.889, 10.477], [5.361, 9.485, 9.877], [9.437, 11.98, 13.983], [10.083, 1.277, 4.756], [6.152, 3.746, 8.771], [7.744, 6.045, 8.386], [11.821, 13.748, 1.34], [8.099, 10.415, 8.076], [0.165, 10.29, 2.178], [2.317, 6.483, 1.35], [13.079, 11.853, 8.187], [10.898, 8.648, 3.865], [5.101, 7.678, 6.503], [12.542, 10.935, 3.915], [4.029, 9.191, 2.81], [10.695, 12.723, 6.953]]}}, "structure_relaxed_by_dft": {"cubic_cell_side_angstrom": 14.551, "positions_angstrom": {"Ge": [[13.454, 3.923, 12.006], [1.227, 14.213, 1.23], [0.032, 13.942, 7.283], [3.012, 9.193, 10.513], [7.947, 14.086, 4.463], [4.749, 3.803, 12.219], [0.105, 6.811, 10.135], [11.693, 1.496, 7.4], [6.522, 5.672, 0.333], [14.48, 5.3, 5.09], [6.391, 12.261, 7.234], [2.548, 2.502, 5.005], [9.4, 0.712, 10.674], [3.839, 0.192, 12.744], [8.667, 3.149, 3.732], [11.678, 10.223, 14.464], [2.814, 11.918, 7.939], [13.912, 12.575, 0.947], [11.72, 0.911, 13.709], [12.315, 7.098, 12.767], [12.411, 1.682, 2.788], [12.84, 7.154, 6.963], [6.616, 8.218, 2.88], [1.142, 0.606, 4.158], [4.349, 9.715, 5.428], [8.077, 11.317, 1.751], [5.471, 2.202, 4.412], [14.515, 5.63, 0.793], [9.655, 4.06, 1.139], [3.529, 6.938, 13.503], [5.959, 12.779, 13.621], [8.511, 12.438, 10.313]], "S": [[0.348, 4.112, 13.759], [4.284, 1.761, 6.246], [6.444, 5.981, 2.532], [7.357, 14.31, 10.119], [10.003, 4.861, 3.232], [8.068, 2.565, 1.645], [5.911, 0.463, 13.595], [12.916, 7.784, 9.101], [3.475, 5.594, 11.727], [0.322, 1.544, 2.189], [4.828, 12.421, 8.835], [2.271, 13.881, 7.078], [11.573, 5.136, 12.009], [8.176, 9.082, 1.466], [5.66, 7.522, 13.961], [7.014, 3.656, 5.134], [10.525, 13.263, 10.767], [14.426, 7.617, 12.201], [5.522, 11.64, 5.304]], "Se": [[0.187, 4.46, 10.059], [7.428, 14.339, 6.78], [12.532, 4.863, 6.438], [11.799, 3.032, 0.605], [13.711, 4.635, 2.94], [8.832, 11.904, 3.937], [2.651, 13.643, 3.062], [1.868, 4.448, 6.152], [2.695, 9.069, 12.886], [3.874, 12.372, 12.567], [3.774, 3.12, 3.04], [10.934, 8.491, 6.503], [6.15, 0.315, 3.131], [5.15, 3.721, 0.017], [6.907, 3.552, 11.259], [13.048, 1.666, 11.731], [5.848, 12.017, 1.309], [0.16, 7.613, 5.557], [10.054, 2.3, 9.102], [2.252, 10.173, 6.435], [8.796, 5.619, 14.101], [12.595, 7.038, 0.597], [1.988, 0.969, 13.955], [13.7, 14.167, 5.02], [2.167, 7.436, 9.145]], "Te": [[7.02, 7.226, 10.599], [10.627, 8.961, 12.285], [9.161, 1.524, 13.083], [13.39, 11.827, 13.103], [7.72, 11.102, 12.542], [14.223, 1.569, 8.452], [7.723, 8.244, 5.227], [1.486, 11.355, 10.097], [3.361, 1.97, 10.903], [5.594, 9.479, 9.869], [9.708, 12.347, 14.456], [10.011, 1.152, 4.686], [6.011, 3.609, 8.877], [7.651, 5.794, 8.35], [11.756, 13.591, 2.098], [8.346, 10.794, 8.282], [0.055, 10.437, 2.322], [2.332, 6.548, 1.278], [13.24, 11.93, 8.209], [11.142, 8.582, 3.987], [5.383, 7.605, 6.513], [12.89, 10.745, 4.384], [4.215, 9.296, 2.856], [11.122, 13.32, 7.052]]}}, "run_times": ["melt and quench on a learned NEP in LAMMPS, and an anneal on PET-MAD-S 1.6, 6 runs (100 atoms): 1,050 to 1,089 s each on 4 vCPUs (AMD EPYC).", "r²SCAN+rVV10 relaxation in VASP, 6 runs (100 atoms): 849 to 1,604 s each on 16 vCPUs (AMD EPYC, Intel Xeon).", "r²SCAN response to a field in VASP, 4 runs (100 atoms): 1,601 to 2,598 s each on 16 vCPUs (AMD EPYC, Intel Xeon).", "r²SCAN+rVV10 force constants in VASP, 4 runs (100 atoms): 528 to 1,010 s each on 16 vCPUs (AMD EPYC, Intel Xeon).", "r²SCAN+rVV10 elastic constants in VASP, 6 runs (100 atoms): 808 to 1,533 s each on 16 vCPUs (AMD EPYC, Intel Xeon).", "HSE06 levels in VASP, 4 runs (100 atoms): 151 to 226 s each on 16 vCPUs (AMD EPYC, Intel Xeon).", "r²SCAN optical spectrum in VASP, 4 runs (100 atoms): 519 to 759 s each on 16 vCPUs (AMD EPYC, Intel Xeon)."]}